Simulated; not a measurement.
{"formula": "Ba2Ir3InSn4", "space_group": "P-4m2", "property": "relaxed structure and formation energy", "method": {"name": "r²SCAN", "program": "our DFT code", "known_error": "On alloys and other crystals with few anions or none in our tests, it missed measured formation enthalpies by 0.05 eV per atom and volumes by 1.5% on average. Its competing phases and elements may have used any of our builds. Put on one zero, their energies agreed within 0.13 meV per atom in nine of ten, but about one magnetic run in fifty ended in another state."}, "notes": ["A learned potential took the relaxation's first steps, and DFT finished it. No distortion of lower symmetry was looked for, except any that an order of spins or orbitals brings, so the crystal may be unstable against one.", "The values with spin–orbit coupling rest on a further run, with no atom moved. All the others leave it out. In our tests on six compounds, our DFT code and VASP differed by 0.01 eV per atom on average in the coupling's effect on the formation energy.", "The hull is built from a list of measured and predicted phases of these elements, in the same method. Most of those were relaxed by a learned potential and then loosely by DFT, which in a few left the potential's cell as it was.", "In our tests the cohesive energies of 22 transition metals missed by 0.4 eV per atom on average, and a compound carries its elements' errors in proportion.", "The states at the Fermi level are averaged over about 0.1 eV.", "A label such as Ir1 counts that element's sites, in the structure's order.", "The formation energy is relative to bcc Ba, fcc Ir, tetragonal In and grey Sn.", "Our list of phases has no other structure of this formula, so none was compared.", "r²SCAN puts grey tin, the reference for Sn, about 0.1 eV per atom too far below white tin, the metal (against the real difference in Mehl et al., arXiv:2010.07168). So a metal's formation energy can be about 0.1 eV too high for each Sn atom, as our fit to measured intermetallics also finds, with a wide scatter. That changes its energy above the hull only where elemental Sn is a competing phase."], "structure": {"cell": {"a": 4.689, "c": 11.197}, "sites": [["Ba", "2g", 0, 0.5, 0.2546], ["Ir", "1a", 0, 0, 0], ["Ir", "2g", 0, 0.5, 0.6188], ["In", "1b", 0.5, 0.5, 0], ["Sn", "1c", 0.5, 0.5, 0.5], ["Sn", "1d", 0, 0, 0.5], ["Sn", "2g", 0, 0.5, 0.8569]], "relaxed_in": "r²SCAN", "before_relaxation": {"source": "a calculated one from the Alexandria database", "space_group": "P-4m2", "cell": {"a": 4.727, "c": 11.272}, "sites": [["Ba", "2g", 0, 0.5, 0.2545], ["Ir", "1a", 0, 0, 0], ["Ir", "2g", 0, 0.5, 0.6187], ["In", "1b", 0.5, 0.5, 0], ["Sn", "1c", 0.5, 0.5, 0.5], ["Sn", "1d", 0, 0, 0.5], ["Sn", "2g", 0, 0.5, 0.8566]]}}, "values": {"formation_energy_eV_per_atom": -0.437, "energy_above_hull_meV_per_atom": 103, "cohesive_energy_eV_per_atom": 4.53, "band_gap_eV": 0.0, "states_at_fermi_level_per_eV_per_atom": 0.68, "unenhanced_sommerfeld_coefficient_mJ_per_K2_per_mol_of_atoms": 1.6, "density_g_per_cm3": 9.72, "volume_Å3_per_atom": 24.62, "magnetic_order": "none", "formation_energy_with_spin_orbit_eV_per_atom": -0.426, "band_gap_with_spin_orbit_eV": 0.0, "states_at_fermi_level_with_spin_orbit_per_eV_per_atom": 0.67, "dimensions_of_bonding": 3, "is_polar": false, "nearest_neighbours_Å": {"Ir–Sn": 2.67, "In–Sn": 2.84, "Ba–Sn": 3.54}, "neighbours": {"Ba": "8 Sn (4 at 3.54 and 4 at 3.61 Å), 6 Ir (4 at 3.61 and 2 at 3.69 Å) and 2 In at 3.69 Å", "Ir1": "4 Sn at 2.84 Å, 4 In at 3.32 Å and 4 Ba at 3.69 Å", "Ir2": "5 Sn (1 at 2.67 and 4 at 2.70 Å) and 4 Ba at 3.61 Å", "In": "4 Sn at 2.84 Å, 4 Ir at 3.32 Å and 4 Ba at 3.69 Å", "Sn1 and Sn2": "4 Ir at 2.70 Å, 4 Sn at 3.32 Å and 4 Ba at 3.61 Å", "Sn3": "3 Ir (1 at 2.67 and 2 at 2.84 Å), 2 In at 2.84 Å and 4 Ba at 3.54 Å"}, "lowest_mixture_of_other_formulas": [{"formula": "Ba2Ir4Sn5", "space_group": "Cmcm", "share_of_atoms": 0.44, "formation_energy_eV_per_atom": -0.516, "structure_is_by_analogy": true}, {"formula": "BaIrSn2", "space_group": "Cmcm", "share_of_atoms": 0.4, "formation_energy_eV_per_atom": -0.611, "structure_is_by_analogy": true}, {"formula": "BaIr2In5", "space_group": "Immm", "share_of_atoms": 0.16, "formation_energy_eV_per_atom": -0.428, "structure_is_from": "Alexandria"}], "energy_above_that_mixture_meV_per_atom": 103}, "notes_on_the_results": {"notes": ["No lower state came from starting with parallel or opposed spins."]}, "run_times": {"relaxation_and_ground_state": ["The learned potential PET-MAD, first guess at the structure, which DFT may not use (10 atoms): 14 s on 4 vCPUs (AMD EPYC).", "Our DFT code, r²SCAN single point, 8 runs: from 17 s (10 atoms, 128 k-points, light settings) to 97 s (20 atoms, 64 k-points, spin-polarised, light settings) on 4 vCPUs (Intel Xeon), summing to 6.0 min.", "Our DFT code, r²SCAN single point (20 atoms, 64 k-points, spin-polarised, light settings): 51 s on 16 vCPUs (Intel Xeon).", "Our DFT code, r²SCAN relaxation (10 atoms, 192 k-points, 5 steps): 11 s on 16 vCPUs (AMD EPYC).", "Our DFT code, r²SCAN single point with band energies (10 atoms, 196 k-points, bands at 101 k-points): 24 s on 16 vCPUs (Intel Xeon).", "Our DFT code, r²SCAN single point with density of states (10 atoms, 72 k-points, 576-point k-mesh for the density of states): 47 s on 4 vCPUs (Intel Xeon).", "Our DFT code, r²SCAN+SOC single point with density of states (10 atoms, 72 k-points, 576-point k-mesh for the density of states): 33 s on 16 vCPUs (Intel Xeon).", "Together these used 60 vCPU-minutes."]}}